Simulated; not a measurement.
{"formula": "C13H7CdNO5", "space_group": "P-1", "property": "Bader charges", "method": {"name": "r²SCAN+rVV10, with Bader's analysis of the density", "program": "our DFT code", "known_error": "In our tests on over 100 crystals, our DFT code's and VASP's mean charges of an element differed by 0.01 e in the median, and by about 0.3 e at most, in perchlorates, where our DFT code's match a calculation with all the electrons."}, "notes": ["Sites are numbered by element in the order of the structure's list, and are given only where an element's atoms differ by 0.05 e or more.", "A Bader charge is not an oxidation state: in a salt it's usually smaller, and in an alloy it also counts how the atoms share the space.", "Our own script averages the atoms' charges, and gives any maximum of the density on a bond between two like atoms of a non-metal or metalloid to those atoms.", "The remaining notes are on the crystal's structure and ground state.", "The gap in r²SCAN+rVV10 is typically 20 to 30% too narrow, by our tests."], "structure": {"cell": {"a": 7.448, "b": 8.368, "c": 8.94, "alpha": 83.48, "beta": 77.83, "gamma": 82.14}, "sites": [["N", "2i", 0.0247, 0.2159, 0.0774], ["H", "2i", 0.0669, 0.4349, 0.7364], ["H", "2i", 0.1073, 0.0203, 0.7188], ["H", "2i", 0.2102, 0.7826, 0.7469], ["H", "2i", 0.2465, 0.2426, 0.8932], ["H", "2i", 0.3915, 0.1938, 0.0765], ["H", "2i", 0.4095, 0.6007, 0.8966], ["H", "2i", 0.4381, 0.0068, 0.7678], ["Cd", "2i", 0.313, 0.4273, 0.4152], ["C", "2i", 0.0003, 0.6159, 0.1525], ["C", "2i", 0.0303, 0.7494, 0.4619], ["C", "2i", 0.0393, 0.9862, 0.2683], ["C", "2i", 0.1012, 0.2795, 0.9344], ["C", "2i", 0.1297, 0.1005, 0.1661], ["C", "2i", 0.1357, 0.8728, 0.3575], ["C", "2i", 0.1577, 0.7387, 0.8642], ["C", "2i", 0.1925, 0.5709, 0.0978], ["C", "2i", 0.2663, 0.6375, 0.9472], ["C", "2i", 0.3195, 0.1021, 0.1516], ["C", "2i", 0.3259, 0.8732, 0.3433], ["C", "2i", 0.4156, 0.9884, 0.2399], ["C", "2i", 0.4392, 0.7549, 0.4352], ["O", "2i", 0.1192, 0.6314, 0.5266], ["O", "2i", 0.1428, 0.2289, 0.5219], ["O", "2i", 0.2947, 0.4726, 0.173], ["O", "2i", 0.4501, 0.7842, 0.5668], ["O", "2i", 0.4709, 0.3683, 0.6297]], "relaxed_in": "r²SCAN+rVV10", "starting_structure": "a measured one from the Crystallography Open Database"}, "values": {"mean_charges_e": {"N": -1.37, "H": 0.11, "Cd": 1.41, "C": 0.42, "O": -1.25}, "charges_of_unlike_sites_e": {"H1": 0.13, "H2": 0.1, "H3": 0.17, "H4": 0.12, "H5": 0.09, "H6": 0.14, "H7": 0.06, "C1": 0.01, "C2": 1.73, "C3": 0.0, "C4": 0.4, "C5": 0.31, "C6": 0.01, "C7": 0.38, "C8": 0.85, "C9": -0.01, "C10": 0.0, "C11": -0.01, "C12": 0.02, "C13": 1.73}, "mean_basin_volumes_Å3": {"N": 11.7, "H": 5.8, "Cd": 15.2, "C": 9.2, "O": 15.9}}, "ground_state": {"method": "r²SCAN+rVV10", "program": "our DFT code", "energy_above_hull_meV_per_atom": 214, "magnetic_order": "none"}, "notes_on_the_results": {"notes": ["The remaining notes are on the crystal's structure and ground state.", "Its volume ends 6% smaller than in the measured structure from which it began. The calculation leaves out thermal and zero-point expansion."]}, "run_times": {"this_property": ["Our DFT code, r²SCAN+rVV10 single point with Bader charges (54 atoms, 80 k-points): 43 s on 16 vCPUs (AMD EPYC)."]}}